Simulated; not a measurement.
{"formula": "MnSO3", "space_group": "R-3", "property": "Bader charges", "method": {"name": "r²SCAN+U (U = 1.7 eV on Mn), with Bader's analysis of the density", "program": "our DFT code", "known_error": "In our tests on over 100 crystals, our DFT code's and VASP's mean charges of an element differed by 0.01 e in the median, and by about 0.3 e at most, in perchlorates, where our DFT code's match a calculation with all the electrons."}, "notes": ["A Bader charge is not an oxidation state: in a salt it's usually smaller, and in an alloy it also counts how the atoms share the space.", "Our own script averages the atoms' charges, and gives any maximum of the density on a bond between two like atoms of a non-metal or metalloid to those atoms.", "The remaining notes are on the crystal's structure and ground state.", "In our tests on oxides of divalent Mn or Ni, the gap in r²SCAN with a U was mostly too narrow, by up to 1.8 eV.", "r²SCAN+U can choose the wrong magnetic order, or give one to a crystal that really has none."], "values": {"mean_charges_e": {"Mn": 1.61, "S": 2.61, "O": -1.41}, "mean_basin_volumes_Å3": {"Mn": 10.5, "S": 12.6, "O": 13.9}}, "structure": {"cell": {"a": 12.96, "c": 8.009}, "sites": [["Mn", "18f", 0.0458, 0.2704, 0.0895], ["S", "18f", 0.0148, 0.1707, 0.6951], ["O", "18f", 0.0136, 0.7335, 0.3664], ["O", "18f", 0.0343, 0.8548, 0.1243], ["O", "18f", 0.0897, 0.8488, 0.7211]], "relaxed_in": "r²SCAN+U (U = 1.7 eV on Mn)", "starting_structure": "a measured one from the Crystallography Open Database"}, "ground_state": {"method": "r²SCAN+U", "program": "our DFT code", "energy_above_hull_meV_per_atom": 89, "magnetic_order": "antiferromagnetic"}, "run_times": {"this_property": ["Our DFT code, r²SCAN+U single point with Bader charges (60 atoms, 54 k-points, spin-polarised): 58 s on 16 vCPUs (AMD EPYC)."]}}